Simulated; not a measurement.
{"formula": "BaSr3Pd", "space_group": "P-1", "property": "one free layer's structure and bands, and the energy to peel it off the crystal", "method": {"name": "r²SCAN+rVV10", "program": "dft", "known_error": "In our tests its exfoliation energies lay within the wide scatter of measurements for three crystals and 35% under the one measurement for a fourth, and of gapless layers only graphene has been compared, whose work function it put 0.3 eV too low."}, "notes": ["The layer's values leave out spin–orbit coupling.", "The layer was relaxed with about 14 Å of vacuum between its images, keeping its symmetry, and wasn't tested for distortions or unstable vibrations. Its cell is converged to about 0.3% by its stress, with any steps made between relaxations in fixed cells.", "The space group and the ground state are the bulk crystal's, as are the sizes of the errors in the later notes, though their warnings about the method hold for the layer too."], "caution": "Some of these results are doubtful; see the notes after them.", "values": {"exfoliation_energy_meV_per_Å2": null, "exfoliation_energy_without_relaxing_the_layer_meV_per_Å2": 51.4, "layer_band_gap_eV": null, "layer_spacing_in_the_crystal_Å": 7.56, "shortest_contact_between_layers_Å": 4.4}, "structure": {"free_layer": {"layer_group_in_its_standard_setting": "p2/m11", "cell": {"a": 7.121, "b": 8.838, "gamma": 90.0}, "columns": ["element", "x", "y", "height_Å"], "atoms": [["Ba", 0.7359, 0.0, -2.493], ["Ba", 0.2641, 0.0, 2.493], ["Sr", 0.7653, 0.5, -2.435], ["Sr", 0.2502, 0.2528, -1.125], ["Sr", 0.2502, 0.7472, -1.125], ["Sr", 0.7498, 0.2528, 1.125], ["Sr", 0.7498, 0.7472, 1.125], ["Sr", 0.2347, 0.5, 2.435], ["Pd", 0.0, 0.5, 0.0], ["Pd", 0.5, 0.0, 0.0]], "relaxed_in": "r²SCAN+rVV10"}, "bulk_crystal": {"cell": {"a": 7.464, "b": 8.43, "c": 8.537, "alpha": 117.69, "beta": 89.97, "gamma": 90.31}, "sites": [["Ba", "2i", 0.1685, 0.8704, 0.6381], ["Sr", "2i", 0.1815, 0.3651, 0.1251], ["Sr", "2i", 0.321, 0.8632, 0.125], ["Sr", "2i", 0.3331, 0.3768, 0.6423], ["Pd", "1a", 0, 0, 0], ["Pd", "1e", 0.5, 0.5, 0]], "relaxed_in": "r²SCAN+rVV10", "starting_structure": "a calculated one from the Alexandria database"}}, "ground_state": {"method": "r²SCAN+rVV10", "program": "dft", "energy_above_hull_meV_per_atom": 13, "magnetic_order": "none"}, "notes_on_the_results": {"notes": ["Those differ slightly, which adds to the error of any difference between the runs, and can by itself fail a check.", "As the free layer relaxes it breaks or forms bonds (Sr–Sr goes from 5.96 to 4.46 Å), so it's no longer the crystal's layer. So the relaxed layer's figures are unreliable, and none is given as a value. Its structure is given as its runs left it.", "The layer changes its shape when it's freed, with atoms moving by up to 0.7 Å.", "The shortest contact between the crystal's layers is Ba–Sr, which may be partly a chemical bond, unlike those in the van der Waals crystals of our tests.", "The remaining notes are on the crystal's structure and ground state.", "Another structure of this formula, one from OQMD in space group I4mm, lies 7 meV per atom below the crystal."]}, "run_times": {"this_property": ["r²SCAN+rVV10 single point, 6 runs (10 atoms, 504 k-points): 22 to 83 s each on 16 vCPUs, summing to 4.2 min.", "r²SCAN+rVV10 single point, 4 runs (10 atoms, 56 k-points, cell with vacuum): from 29 s to 9.9 min (spin-polarised) on 16 vCPUs, summing to 16 min.", "r²SCAN+rVV10 relaxation in a fixed cell, 8 runs (10 atoms, 56 k-points, cell with vacuum): from 72 s (3 steps) to 22 min (11 steps) on 16 vCPUs, summing to 50 min.", "r²SCAN+rVV10 single point with band energies (10 atoms, 56 k-points, bands at 91 k-points, cell with vacuum): 39 s on 16 vCPUs (AMD EPYC).", "Together these used 19 vCPU-hours."]}}